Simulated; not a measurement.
{"step": "RuO(CH2CHCH2)* → RuO* + CH2CHCH2*", "face": "Ru(0001)", "about": "Part of a network of reactions for the thermal atomic layer deposition of Ru on itself. The slab was cut from the crystal at rev-vdW-DF2's lattice (a = 2.711, c = 4.276 Å), and is 6.4 Å thick, with its lowest 50% of atoms held. In rev-vdW-DF2's tests of this slab with Cl, CO and an adatom, a finer k-mesh than the energies' moved an energy of adsorption by up to 0.01 eV (0.5%), a wider cell (where the site was the same) by 0.01 eV (0.6%), and more held layers by 0.07 eV (3.3%), where the percentages are of those energies' mean size.", "method": "Plane-wave PAW DFT in our DFT code. rev-vdW-DF2 made the structures and vibrations, from starts that learned potentials proposed, and r²SCAN+rVV10, optB88-vdW and RPBE are single points on those structures. optB88-vdW is close kin to rev-vdW-DF2, so their agreement shows little, and RPBE has no dispersion, so it binds large fragments too weakly. A star marks what is adsorbed. Each fragment is alone in its cell on a clean face, where a film that grows is crowded and rough. Energies are electronic, with no zero-point energy unless they say so. The slab is Ru64, with its lowest 32 atoms held, in a cell of 1.02 nm² by 25 Å, with a dipole correction. Its k-mesh is 2×2 shifted for structures and 3×3 shifted for energies, which are extrapolated from a Gaussian smearing of 0.2 eV. Each energy had a search for lower electronic states. rev-vdW-DF2's also tested for a magnet, and the other methods have spin only where it found one. Wavenumbers are with the slab held still, so by the reduced mass the stretch of a bond to one of its atoms is too low, by up to about half where that atom is much the lighter. Reactants and products are each at their lowest found, and apart, from runs that aren't among those timed here. Atoms count as bonded within 1.22 times the sum of their covalent radii plus 0.1 Å, and hollows of different stacking aren't told apart.", "search": "The learned potential PET-MAD began 32 scans, and refined the lowest, which it also tried at 24 other places. Another learned potential climbed from 32 copies of the lowest tops. DFT tried 2 of the lowest paths, and a lower one may exist. Moves between sites and conformers are taken to be faster than the step. One calculator jumped between all these structures, which is the likely cause of any warning on its trajectory's energy.", "known_errors": ["Against 15 barriers of small molecules on Ru, Rh, Ir and NiAl, derived from measurements (three are those of functionals that match molecular beams, one of them RPBE), the mean absolute error was 0.41 eV (46% of the mean size) in rev-vdW-DF2, 0.50 (55%) in r²SCAN+rVV10, 0.35 (39%) in optB88-vdW and 0.16 (18%) in RPBE. On average rev-vdW-DF2 put the 7 from the gas 0.56 eV (77%) too low, the 5 splittings on the surface 0.29 eV (31%) too low and the 3 recombinations 0.28 eV (22%) too high. In rev-vdW-DF2, 29 differences between them of over 0.2 eV (0.87 on average) were 58% off, and 86% had the right sign. So rev-vdW-DF2 missed our pass mark (0.2 eV and 25%, with differences under 50% off and 85% right in sign). RPBE met it. Trends between faces are barely tested. No measured case had a halogen, a precursor or a large ligand, or was on Mo or a silicide.", "In all 26 whole reactions that were checked against tabulated enthalpies (of metal halides, carbonyls and RuO₄), all four methods put the way from the gaseous precursor to the film too far uphill, by a mean 1.6 to 1.9 eV a molecule (47% to 57% of the mean size). Their spread doesn't show this error, and how it's shared among the steps is unknown.", "A random 162 steps were searched again on PET-MAD alone, about three times as hard and from another seed. In rev-vdW-DF2 its top was over 0.1 eV lower (about 14% of a typical barrier) in 24, and that much higher in 11. Only 10 of the lower ones were converged saddles that lead to the products, and those were at most 0.5 eV lower.", "As a test of the program alone, VASP made r²SCAN+rVV10 single points on the same structures for 1099 steps of smaller fragments without spin. Its barriers differed from our DFT code's by a mean 0.004 eV (0.6% of their mean size), and by at most 0.03."], "outcome": "The top is a saddle that was converged on DFT's forces, with a negative curvature along its mode. DFT relaxations from its two sides gave the structures before and after it. Those could stop at 0.05 eV/Å, so either may be a shelf and no true minimum.", "top_above_the_reactants_eV": {"rev-vdW-DF2": 0.73, "r²SCAN+rVV10": 0.79, "optB88-vdW": 0.73, "RPBE": 0.82, "range": "0.09 eV, 12% of their mean size (0.06 eV without RPBE)"}, "reaction_energy_eV": {"rev-vdW-DF2": 0.15, "r²SCAN+rVV10": 0.21, "optB88-vdW": 0.22, "RPBE": 0.05, "range": "0.17 eV, 108% of their mean size (0.07 eV without RPBE)", "signs": "agree"}, "rates": {"about": "By transition-state theory, at kT/h over the highest in free energy of the top and the two sides, with no tunnelling, diffusion or count of equivalent paths. Where two fragments meet, a constant is per site, and is to be multiplied by both coverages. The adsorbate's atoms vibrate harmonically on a rigid slab, with imaginary modes and those under 50 cm⁻¹ raised to that, which understates the entropy of what is loosely bound.", "°C": [200, 300, 400], "forward": {"rev-vdW-DF2_zero_point_change_to_the_top_eV": -0.03, "rev-vdW-DF2_prefactor_over_the_top_at_300_°C_per_s": "5.4e+12", "log10_rate_constant_per_s": {"rev-vdW-DF2": [5.2, 6.6, 7.5], "r²SCAN+rVV10": [4.6, 6.0, 7.1], "optB88-vdW": [5.3, 6.6, 7.5], "RPBE": [4.3, 5.8, 6.9], "range": [1.0, 0.8, 0.6], "range_without_RPBE": [0.7, 0.6, 0.4]}}, "backward": {"rev-vdW-DF2_zero_point_change_to_the_top_eV": 0.01, "rev-vdW-DF2_prefactor_over_the_top_at_300_°C_per_s": "1.4e+12", "log10_rate_constant_per_s": {"rev-vdW-DF2": [5.8, 6.9, 7.7], "r²SCAN+rVV10": [5.9, 7.0, 7.7], "optB88-vdW": [6.6, 7.6, 8.3], "RPBE": [3.9, 5.3, 6.4], "range": [2.7, 2.3, 1.9], "range_without_RPBE": [0.8, 0.7, 0.6]}}}, "in_rev-vdW-DF2": {"apart": {"RuO(CH2CHCH2)*": "Ru to 4 Ru; C to 3 Ru; C to 1 Ru; O to 1 Ru", "RuO*": "Ru to 3 Ru", "CH2CHCH2*": "C to 3 Ru (×2); C to 1 Ru"}, "along_the_path": {"before": {"eV_against_the_top_on_the_structures_mesh": -0.23, "parting_Ru1–C7_Å": 2.47, "bonded": "Ru to 3 Ru; C to 2 Ru; H to 1 Ru; C to 1 Ru (×2); O to 1 Ru"}, "top": {"eV_against_the_top_on_the_structures_mesh": 0.0, "parting_Ru1–C7_Å": 3.55, "bonded": "Ru to 3 Ru; C to 2 Ru; H to 1 Ru; C to 1 Ru (×2); O to 1 Ru"}, "after": {"eV_against_the_top_on_the_structures_mesh": -0.17, "parting_Ru1–C7_Å": 4.28, "bonded": "Ru to 3 Ru; C to 3 Ru; C to 1 Ru; C to 2 Ru; H to 1 Ru; O to 1 Ru"}}, "at_the_top": {"bonds_to_the_slab_Å": {"Ru1–Ru(s)": [2.34, 2.35, 2.65], "C2–Ru(s)": [2.25, 2.37], "H4–Ru(s)": [1.99], "C5–Ru(s)": [2.18], "C7–Ru(s)": [2.19], "O10–Ru(s)": [1.99]}, "own_bonds_Å": {"C2–H4": 1.15, "C2–C5": 1.45, "C5–C7": 1.47, "Ru1–O10": 1.84}, "bader_charge_e": -0.83, "bader_charges_e": {"Ru1": 0.37, "C2": -0.26, "C5": -0.09, "C7": -0.18, "O10": -0.8}, "work_function_eV": {"clean": 5.3, "with_it": 4.67}, "d_band_centre_of_the_bonded_atoms_when_clean_eV": -1.46, "largest_move_of_a_slab_atom_Å": 0.19, "wavenumbers_cm-1": "23i 99 106 116 166 180 186 320 372 375 387 430 532 627 722 786 907 935 968 1057 1109 1126 1312 1349 1362 2461 2756 2932 2980 3032", "structure_Å": "Ru1 0.00 0.00 1.78; C2 -2.46 4.20 1.84; H3 -3.28 4.78 2.31; H4 -2.67 3.08 1.97; C5 -1.10 4.56 2.17; H6 -0.93 5.48 2.73; C7 -0.05 3.53 2.13; H8 0.92 3.87 2.53; H9 -0.33 2.58 2.62; O10 -0.01 -1.82 2.11; Ru(s) -0.02 -2.08 0.14; Ru(s) -1.54 0.39 0.06; Ru(s) 1.52 0.41 0.05; Ru(s) -2.75 2.72 0.01; Ru(s) -1.39 5.05 0.06; Ru(s) 0.03 2.76 0.08"}}, "run_times": ["a search for a fragment's poses with the learned potential PET-MAD (74 atoms): 556 s on 16 vCPUs (Intel Xeon).", "a search for a step's saddles with the learned potential PET-MAD (74 atoms): 1,115 s on 16 vCPUs (AMD EPYC).", "rev-vdW-DF2 search for a saddle and its ends in our DFT code, with the learned potential PET-MAD choosing the steps (74 atoms): 1,248 s on 16 vCPUs (AMD EPYC).", "rev-vdW-DF2 relaxation of a slab in our DFT code (64 atoms): 29 s on 16 vCPUs (AMD EPYC).", "rev-vdW-DF2 single point on a slab in our DFT code, with a search for lower electronic states, 3 runs (64 to 74 atoms): 18 to 1,098 s each on 16 vCPUs (AMD EPYC, Intel Xeon).", "r²SCAN+rVV10 single point on a slab in our DFT code, with a search for lower electronic states, 2 runs (64 to 74 atoms): 115 to 479 s each on 16 vCPUs (AMD EPYC, Intel Xeon).", "optB88-vdW single point on a slab in our DFT code, with a search for lower electronic states, 2 runs (64 to 74 atoms): 35 to 126 s each on 16 vCPUs (AMD EPYC).", "RPBE single point on a slab in our DFT code, with a search for lower electronic states, 2 runs (64 to 74 atoms): 31 to 103 s each on 16 vCPUs (AMD EPYC, Intel Xeon).", "searches for saddles and their ends with a learned potential, and not DFT (74 atoms): 13 s on one shared H100.", "rev-vdW-DF2 force constants of an adsorbate by finite differences in our DFT code, 2 runs (74 atoms): 553 to 910 s each on 16 vCPUs (AMD EPYC, Intel Xeon)."]}